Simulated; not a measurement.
{"formula": "AgMgSn2Te4", "space_group": "P2/m", "property": "plasma frequency and Fermi velocity", "method": {"name": "r²SCAN+rVV10", "program": "The DFT code and BoltzTraP2 26.3.1", "known_error": "In our tests on 28 metals, its plasma frequencies missed the measured ones by 13% in the median and were mostly too high, most of all in the magnets Fe and FeSn, at 1.7 and 2.6 times the measured."}, "notes": ["BoltzTraP2 interpolated the bands from 275 irreducible k-points. The sums over the Fermi surface are at 300 K, without spin–orbit coupling. The plasma frequency is Drude's, unscreened. All electrons are taken to have one mean free path λ, which isn't calculated. Correlations that make electrons heavier are left out."], "structure": {"cell": {"a": 7.442, "b": 4.284, "c": 7.481, "beta": 109.55}, "sites": [["Ag", "1a", 0, 0, 0], ["Mg", "1f", 0, 0.5, 0.5], ["Sn", "1e", 0.5, 0.5, 0], ["Sn", "1g", 0.5, 0, 0.5], ["Te", "2m", 0.2342, 0, 0.7405], ["Te", "2n", 0.2345, 0.5, 0.2479]], "relaxed_in": "r²SCAN+rVV10", "starting_structure": "a calculated one from the Alexandria database"}, "values": {"plasma_frequency_eV": 3.1, "rms_fermi_velocity_1e5_m_per_s": 7.32, "resistivity_times_mean_free_path_1e-16_ohm_m2": 39.1, "lowest_plasma_frequency_eV": 2.82, "highest_plasma_frequency_eV": 3.4, "resistivity_times_mean_free_path_along_best_axis_1e-16_ohm_m2": 33.6, "resistivity_times_mean_free_path_along_worst_axis_1e-16_ohm_m2": 46.6}, "ground_state": {"method": "r²SCAN+rVV10", "program": "dft", "energy_above_hull_meV_per_atom": 31, "magnetic_order": "none"}, "notes_on_the_results": {"notes": ["The plasma frequency is 3.40 eV at 4° from [10−1], 3.04 along b and 2.82 at 4° from [101], with a root mean square of 3.10. On their own k-mesh, these sums have 0.19 states per eV and atom at the Fermi level.", "The resistivity times λ is 33.6 × 10⁻¹⁶ Ω m² at 2° from [10−1], 39.3 along b and 46.6 along [101], with a harmonic mean of 39.1."]}, "run_times": {"this_property": ["r²SCAN+rVV10 single point with band energies, 3 runs (8 atoms, 224 k-points): from 12 s (bands at 100 k-points) to 16 s (bands at 320 k-points) on 16 vCPUs (AMD EPYC), summing to 43 s.", "BoltzTraP2, band interpolation and Boltzmann transport, 2 runs (8 atoms, 2 bands): 4 s (100 irreducible k-points) and 4 s (275 irreducible k-points) on 4 vCPUs (AMD EPYC).", "Together these used 12 vCPU-minutes."]}}